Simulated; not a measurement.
{"formula": "Hf3Ni2Ir", "space_group": "Cmmm", "property": "optical response and colour of a metal", "method": {"name": "r²SCAN", "program": "dft", "known_error": "In our tests on 21 metals, its reflectance near 633 nm missed the measured one by 4 percentage points in the median, but by 19 to 28 in copper, TiN and AuAl₂, and in an earlier test by 38 in VN."}, "notes": ["The spectrum is that of independent particles, without local fields or spin–orbit coupling. The free electrons' damping isn't calculated, but taken as 0.1 eV. The transitions between bands are smeared by 0.1 eV, and their lifetimes, which would smooth peaks and dips, are left out.", "A reflectance is a flat surface's at normal incidence, and the colour is that of its mirror reflection in daylight. They and ε are means over polarisations. The film is free-standing and has that mean ε, and the sunlight is AM1.5G. The sphere is far smaller than the wavelength, and a value for a range is a mean over photon energy. The dip is the lowest clear local minimum from 390 to 750 nm, and its place is only rough.", "The lowest plasmon is taken as the first energy at which ε₁ rises through zero with an ε₂ under 2, or under 5 if that zero is sharp. The strongest peak of energy loss can lie far higher. Over 8 eV ε₁ often grazes zero, so the plasmon can be many eV wide, and another zero could have counted. Its energy hasn't been tested against measurement."], "values": {"unscreened_plasma_energy_of_free_electrons_eV": 4.09, "least_unscreened_plasma_energy_over_polarisations_eV": 2.97, "polarisation_of_plasmon_and_onset": "along c", "lowest_plasmon_eV": 16.28, "interband_onset_eV": null, "reflectance_percent": {"450 nm": 38, "550 nm": 45, "633 nm": 48, "650 nm": 49}, "permittivity_at_633_nm": {"ε1": 0.18, "ε2": 14}, "dip_in_reflectance": {"wavelength_nm": 440, "reflectance_percent": 38}, "interband_ε2": {"0.5 eV": 81, "0.75 eV": 33, "1 eV": 28, "1.25 eV": 30, "1.5 eV": 19, "2 eV": 14, "3 eV": 11, "5 eV": 12}, "colour_CIELAB": {"L*": 73, "a*": -1, "b*": 7, "C*": 7}, "sunlight_absorbed_by_an_opaque_piece_percent": 45, "daylight_through_a_10_nm_film_percent": 32, "width_of_hyperbolic_range_eV": 0.0, "absorption_of_a_small_sphere_in_water_um2_per_um3": {"400 to 700 nm": 16, "700 to 1350 nm": 6.5}, "mean_interband_ε2_from_800_to_2500_nm": 34}, "structure": {"cell": {"a": 4.492, "b": 13.811, "c": 3.166}, "sites": [["Hf", "2a", 0, 0, 0], ["Hf", "4i", 0, 0.3275, 0], ["Ni", "4j", 0, 0.1522, 0.5], ["Ir", "2c", 0.5, 0, 0.5]], "relaxed_in": "r²SCAN", "starting_structure": "a calculated one from the Alexandria database"}, "ground_state": {"method": "r²SCAN", "program": "dft", "energy_above_hull_meV_per_atom": 76, "magnetic_order": "none"}, "notes_on_the_results": {"notes": ["The free electrons' plasma energy is 4.09 eV (3.5 along a, 3.0 along b and 5.4 along c). The plasmon is given for light polarised along c, where the crystal conducts best. That polarisation's ε₁ first rises through zero at 1.83 eV, but with an ε₂ of 12 that is too damped to count as a plasmon. The lowest zero that is sharp, or has little loss, is the plasmon at 16.28 eV.", "Up to 8 eV, the mean ε₂ of the transitions between bands has a local peak of 15 at 3.5 eV. For light polarised along c, the ε₂ of the transitions between bands is already over 1 at 0.3 eV, the lowest energy that is looked at, so no onset is given. A clear window, in which it stays under 1 just above the plasmon, is looked for only where the plasmon lies under 5 eV.", "At 633 nm, by axis, ε is 0.09 + 14i along a, −0.87 + 17i along b and 1.3 + 12i along c. Depending on the polarisation, it reflects 48% along a, 52% along b and 43% along c, a contrast of 8 points by the unrounded values.", "Between 0.5 and 5 eV, a small sphere of it in water absorbs with its most prominent peak at 2.57 eV, where its cross-section for each volume is 19 μm² per μm³ and ε is 2.8 + 9.8i for the polarisation that absorbs most. By 5 eV that cross-section has risen further, to 42. The sphere's plasmon needs ε₁ near −3.5 and a small ε₂.", "From 4.75 eV to 5.53 eV, ε₁ is negative for one polarisation and positive for another, and that is the widest of several such stretches. But to count as hyperbolic it has to be larger in size than ε₂ in both, and no such range is 0.05 eV wide. Within that stretch it comes nearest at 5.40 eV, where ε is −1.3 + 12i along a, 0.47 + 12i along b and 0.80 + 11i along c."]}, "run_times": {"this_property": ["r²SCAN single point with independent-particle optics (6 atoms, 640 k-points, 320-point k-mesh for the optics, 128 bands, k·p interpolation between the k-points): 56 s on 4 vCPUs (AMD EPYC)."]}}